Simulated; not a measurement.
{"formula": "CrNi5Al6", "space_group": "Cmmm", "property": "Bader charges", "method": {"name": "r²SCAN, with Bader's analysis of the density", "program": "our DFT code", "known_error": "In our tests on over 100 crystals, our DFT code's and VASP's mean charges of an element differed by 0.01 e in the median, and by about 0.3 e at most, in perchlorates, where our DFT code's match a calculation with all the electrons."}, "notes": ["Sites are numbered by element in the order of the structure's list, and are given only where an element's atoms differ by 0.05 e or more.", "A Bader charge is not an oxidation state: in a salt it's usually smaller, and in an alloy it also counts how the atoms share the space.", "Our own script averages the atoms' charges, and gives any maximum of the density on a bond between two like atoms of a non-metal or metalloid to those atoms.", "Electrons between the atoms, as in an electride, count as an atom's unless the density has a maximum there.", "The remaining notes are on the crystal's structure and ground state.", "r²SCAN puts the magnetic metals Cr, Fe and Co too low in energy beside many of their compounds, so one that has been made can seem unstable, most of all where that element is among its competing phases.", "r²SCAN can give a metal moments that are too large, or that the real one lacks, and can choose the wrong order."], "caution": "The crystal's structure or ground state is in some doubt; see the notes after the results.", "values": {"mean_charges_e": {"Cr": -0.34, "Ni": -1.93, "Al": 1.66}, "charges_of_unlike_sites_e": {"Ni1": -2.08, "Ni2": -1.88, "Ni3": -1.9}, "mean_basin_volumes_Å3": {"Cr": 14.6, "Ni": 18.3, "Al": 6.7}}, "structure": {"cell": {"a": 4.109, "b": 12.355, "c": 5.773}, "sites": [["Cr", "2a", 0, 0, 0], ["Ni", "2d", 0, 0, 0.5], ["Ni", "4i", 0, 0.3398, 0], ["Ni", "4j", 0, 0.3331, 0.5], ["Al", "4l", 0, 0.5, 0.2652], ["Al", "8n", 0, 0.172, 0.2548]], "relaxed_in": "r²SCAN", "starting_structure": "a calculated one from the Alexandria database"}, "ground_state": {"method": "r²SCAN", "program": "our DFT code", "energy_above_hull_meV_per_atom": 56, "magnetic_order": "antiferromagnetic", "kind_of_order_is_decided_in_this_method": false}, "notes_on_the_results": {"notes": ["The remaining notes are on the crystal's structure and ground state.", "The magnetic order is undecided, since the lowest states are too close to rank with confidence."]}, "run_times": {"this_property": ["Our DFT code, r²SCAN single point with Bader charges (24 atoms, 288 k-points, spin-polarised): 66 s on 16 vCPUs (AMD EPYC)."]}}